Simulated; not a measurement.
{"formula": "Cs2U3S8", "space_group": "C2/m", "property": "orbital make-up of the electronic states", "method": {"name": "r²SCAN+rVV10, with Löwdin's projections of the states", "program": "our DFT code", "known_error": "In our tests on 61 crystals, our DFT code and VASP agreed within 0.05 eV on a centre and 1 point on a share nine times in ten, but another choice of orbitals often changes a share by 10 to 60% of itself, and typically moves a centre by 0.1 eV, or by 0.3 for an early metal's d and 0.7 for a metal's p."}, "notes": ["Our DFT code projects the states on free atoms' orbitals, made orthogonal by Löwdin's method, and our own script averages over energy, so counts and shares are approximate.", "A shell's centre is the mean energy of the middle 80% of its filled states, over all its element's atoms, and its marks are the means around their 10% and 90% points. Its count includes its share of the bonds, so a formally empty shell has one too.", "Energies are from the valence-band top, and states are counted down to −12 eV, or −17 for Cs 5p, U 6d and S 3p. A shell may have gaps between its marks, so its centre is a mean and needn't be a level. Weight in a distant band can pull a mark far out, and the centre too.", "In reality the 5f states of U are much changed by spin–orbit coupling and by correlation, which are left out, so their figures are only a rough guide.", "The shares of the highest filled and the lowest empty state are means over any states that are degenerate with them. Those within 0.3 eV can differ, since a flatter band nearby can outweigh that state.", "The rest of the states lies in shells that aren't named, such as most elements' outer s, or in no orbital, as between the atoms. Most metals' empty p shells aren't projected on, so their neighbours' counts and shares take in part of that weight.", "The empty d shell of Cs isn't projected on, so the other atoms' shares take in part of that weight.", "The d shell of U is wide enough to take in part of the neighbours' states, so its weight in the filled states can be too high.", "These states are calculated without spin–orbit coupling, which would split Cs 5p.", "The remaining notes are on the crystal's structure and ground state.", "A partly filled 5f shell has several states in r²SCAN, and a calculation can end in one that is up to 0.1 eV per atom above the lowest, with another gap and another ranking of the magnetic orders.", "The ground state's moments on uranium are the spins alone, without the orbital moments that spin–orbit coupling brings. The real moments on uranium, and their order, may be quite different, or they may vanish.", "r²SCAN puts the filled 5f levels of uranium too high and the empty ones too low, so the real gap may be much wider than r²SCAN's.", "The ground state's two gaps alone don't show whether spin–orbit coupling has inverted the bands.", "r²SCAN+rVV10 can choose the wrong magnetic order, or give one to a crystal that really has none."], "values": {"filled_shells": {"Cs 5p": {"electrons_per_atom": 6.0, "centre_eV": -8.33, "lower_mark_eV": -8.4, "upper_mark_eV": -8.2}, "U 6d": {"electrons_per_atom": 2.5, "centre_eV": null, "lower_mark_eV": null, "upper_mark_eV": -2.3}, "U 5f": {"electrons_per_atom": 2.8, "centre_eV": -1.38, "lower_mark_eV": -2.7, "upper_mark_eV": -0.3}, "S 3p": {"electrons_per_atom": 4.5, "centre_eV": -2.61, "lower_mark_eV": -3.9, "upper_mark_eV": -1.6}}, "shares_within_0.3_eV_of_the_valence_band_top_percent": {"U 5f": 90, "S 3p": 5, "U 6d": 3, "the rest": 2}, "shares_within_0.3_eV_of_the_conduction_band_bottom_percent": {"U 5f": 76, "S 3p": 12, "U 6d": 9, "the rest": 3}, "shares_of_the_highest_filled_state_percent": {"U 5f": 82, "S 3p": 9, "U 6d": 6, "the rest": 3}, "shares_of_the_lowest_empty_state_percent": {"U 5f": 74, "S 3p": 12, "U 6d": 10, "the rest": 4}, "other_spins_edge_below_the_valence_band_top_eV": 0.75, "other_spins_edge_above_the_conduction_band_bottom_eV": 0.32, "top_and_bottom_have_opposite_spins": false}, "structure": {"cell": {"a": 16.423, "b": 8.114, "c": 6.945, "beta": 107.65}, "sites": [["Cs", "4i", 0.2681, 0, 0.8327], ["U", "2a", 0, 0, 0], ["U", "4h", 0, 0.2588, 0.5], ["S", "4i", 0.0888, 0, 0.3939], ["S", "4i", 0.4008, 0, 0.5322], ["S", "8j", 0.0876, 0.2234, 0.8844]], "relaxed_in": "r²SCAN+rVV10", "starting_structure": "a calculated one from the Open Quantum Materials Database"}, "ground_state": {"method": "r²SCAN+rVV10", "program": "our DFT code", "energy_above_hull_meV_per_atom": 38, "magnetic_order": "ferrimagnetic"}, "notes_on_the_results": {"notes": ["Part of U 6d lies far down, among the s bands, which pull its lower mark down to −12.5 eV, and can pull its centre too, which comes out at −4.78 eV, so neither is given as a value.", "The highest energy at which Cs 5p holds most of the states is −8.14 eV, and the next band begins 3.75 eV above that.", "The remaining notes are on the crystal's structure and ground state.", "Against the structure on which the magnetic orders were first compared, the lowest one's relaxation shifts atoms by up to 0.06 Å."]}, "run_times": {"this_property": ["Our DFT code, r²SCAN+rVV10 single point with density of states, 2 runs (13 atoms, 576-point k-mesh for the density of states, spin-polarised): 4.0 min (80 k-points) and 6.2 min (252 k-points) on 16 vCPUs (Intel Xeon)."]}}